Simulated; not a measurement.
{"formula": "Pd2OF2", "space_group": "I4_1/amd", "property": "electric field gradients and quadrupole couplings", "method": {"name": "r²SCAN", "program": "dft", "known_error": "In our tests on 74 crystals, 83 quadrupole couplings of various elements lay typically 10% from the measured ones, and within 25% four times in five, though small ones can be far off."}, "notes": ["The gradients are for atoms at rest. Vzz is the tensor's principal value of largest size. A coupling is the size of eQVzz/h, for the isotope's tabulated quadrupole moment Q (Stone, IAEA, INDC(NDS)-0833, 2021).", "The remaining notes are on the crystal's structure and ground state.", "In our tests on compounds of Rh, Ir, Pd, Pt or Au with oxygen or a halogen, the gap in r²SCAN was typically 30 to 50% narrower than HSE06's, which may itself be too wide."], "structure": {"origin_choice": 2, "cell": {"a": 6.006, "c": 10.414}, "sites": [["Pd", "8c", 0, 0, 0], ["O", "4a", 0, 0.75, 0.125], ["F", "8e", 0, 0.25, 0.1309]], "relaxed_in": "r²SCAN", "starting_structure": "a calculated one from the Open Quantum Materials Database"}, "values": {"sites": {"Pd": {"Vzz_1e21_V_per_m2": null}, "O": {"Vzz_1e21_V_per_m2": 1.23, "asymmetry": 0.0, "Vzz_axis": "along c", "isotope": "17O", "quadrupole_coupling_size_MHz": 0.76, "highest_NQR_line_MHz": 0.228}, "F": {"Vzz_1e21_V_per_m2": -13.4, "asymmetry": 0.31}}}, "ground_state": {"method": "r²SCAN", "program": "dft", "energy_above_hull_meV_per_atom": 109, "magnetic_order": "none"}, "notes_on_the_results": {"notes": ["In 10²¹ V/m², Vzz comes out as −22.4 (asymmetry 0.21) at Pd. That isn't given as a value, since it's what is left of large parts that cancel, on which our codes have disagreed.", "By Löwdin's projections, O's p orbital along the axis of Vzz holds 1.61 electrons, and the two across it 1.64 each on average. These counts move charge from anions to cations, so they compare only between sites with like neighbours, and to about 0.03 electron. In our tests an imbalance of under 0.2 electron followed the gradient poorly."]}, "run_times": {"this_property": ["r²SCAN single point with electric field gradients (10 atoms, 200 k-points): 9 s on 4 vCPUs (Intel Xeon).", "r²SCAN single point (10 atoms, 200 k-points): 13 s on 4 vCPUs (Intel Xeon).", "Together these used 88 vCPU-seconds."]}}